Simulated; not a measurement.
{"formula": "Zr6SiAs2", "space_group": "P-62m", "property": "relaxed structure and formation energy", "method": {"name": "r²SCAN", "program": "dft", "known_error": "On compounds other than oxides and halides in our tests, it missed measured formation enthalpies by 0.06 eV per atom and volumes by 1.6% on average. Its competing phases and elements may have used any of our builds. Put on one zero, their energies agreed within 0.13 meV per atom in nine of ten, but about one magnetic run in fifty ended in another state."}, "notes": ["A learned potential took the relaxation's first steps, and DFT finished it. No distortion of lower symmetry was looked for, except any that an order of spins or orbitals brings, so the crystal may be unstable against one.", "The hull is built from a list of measured and predicted phases of these elements, in the same method. Most of those were relaxed by a learned potential and then loosely by DFT, which in a few left the potential's cell as it was.", "In our tests the cohesive energies of 22 transition metals missed by 0.4 eV per atom on average, and a compound carries its elements' errors in proportion.", "The states at the Fermi level are averaged over about 0.1 eV.", "A label such as Zr1 counts that element's sites, in the structure's order.", "The formation energy is relative to ω-Zr (lower in r²SCAN than its usual form), diamond Si and black As (not its usual form).", "Our list of phases has no other structure of this formula, so none was compared."], "values": {"formation_energy_eV_per_atom": -0.979, "energy_above_hull_meV_per_atom": 0, "cohesive_energy_eV_per_atom": 5.93, "band_gap_eV": 0.0, "states_at_fermi_level_per_eV_per_atom": 0.28, "unenhanced_sommerfeld_coefficient_mJ_per_K2_per_mol_of_atoms": 0.66, "density_g_per_cm3": 6.74, "volume_Å3_per_atom": 19.85, "magnetic_order": "none", "dimensions_of_bonding": 3, "is_polar": false, "nearest_neighbours_Å": {"Zr–Si": 2.66, "Zr–As": 2.78}, "neighbours": {"Zr1": "4 As at 2.94 Å, 1 Si at 2.96 Å and 6 Zr (2 at 3.17 and 4 at 3.23 Å)", "Zr2": "2 Si at 2.66 Å, 2 As at 2.78 Å and 8 Zr (4 at 3.17 and 4 at 3.23 Å)", "Si": "9 Zr (6 at 2.66 and 3 at 2.96 Å) [tricapped trigonal prism]", "As": "9 Zr (3 at 2.78 and 6 at 2.94 Å)"}, "shortest_distances_of_other_pairs_Å": {"Si–Si": 3.87}, "lowest_mixture_of_other_formulas": [{"formula": "Zr7As4", "space_group": "C2/m", "share_of_atoms": 0.489, "formation_energy_eV_per_atom": -1.126, "structure_is_from": "the Materials Project"}, {"formula": "Zr2Si", "space_group": "I4/mcm", "share_of_atoms": 0.333, "formation_energy_eV_per_atom": -0.827, "structure_is_from": "the Materials Project"}, {"formula": "Zr3As", "space_group": "P4_2/n", "share_of_atoms": 0.178, "formation_energy_eV_per_atom": -0.834, "structure_is_from": "the Materials Project"}], "energy_above_that_mixture_meV_per_atom": -5}, "structure": {"cell": {"a": 7.3, "c": 3.871}, "sites": [["Zr", "3f", 0.406, 0, 0], ["Zr", "3g", 0.7494, 0, 0.5], ["Si", "1a", 0, 0, 0], ["As", "2d", "1/3", "2/3", 0.5]], "relaxed_in": "r²SCAN", "before_relaxation": {"source": "a guess, made by putting other elements into another crystal's structure, and relaxing or resizing it with learned potentials", "space_group": "P-62m", "cell": {"a": 7.354, "c": 3.837}, "sites": [["Zr", "3f", 0.4038, 0, 0], ["Zr", "3g", 0.7484, 0, 0.5], ["Si", "1a", 0, 0, 0], ["As", "2d", "1/3", "2/3", 0.5]]}}, "notes_on_the_results": {"notes": ["Through its 4 As, Zr1 shares edges with 8 Zr, and corners with 16 Zr (Zr–As–Zr 69 to 139°). Through its 2 As, Zr2 shares edges with 2 Zr, and corners with 12 Zr (Zr–As–Zr 69 to 139°). That count leaves out Si.", "The relaxed crystal is itself among the listed phases, one built by analogy with a form of Zr₆CoAs₂.", "No lower state came from starting with parallel spins.", "Its electrons could fill whole bands, but these overlap the next by at least 0.70 eV."]}, "run_times": {"relaxation_and_ground_state": ["The learned potential PET-MAD, first guess at the structure, which DFT may not use (9 atoms): 11 s on 4 vCPUs (AMD EPYC).", "r²SCAN single point, 5 runs (9 atoms): from 8 s (225 k-points, light settings) to 19 s (637 k-points) on 4 vCPUs (AMD EPYC), summing to 70 s.", "r²SCAN relaxation (9 atoms, 250 k-points, 6 steps): 28 s on 4 vCPUs (AMD EPYC).", "r²SCAN single point with band energies, 2 runs (9 atoms, 360 k-points): 6 s (bands at 128 k-points) and 12 s (bands at 346 k-points) on 16 vCPUs (AMD EPYC).", "r²SCAN single point with band energies, 2 runs (9 atoms, 360 k-points): 18 s (bands at 36 k-points) and 20 s (bands at 27 k-points) on 4 vCPUs (AMD EPYC).", "Together these used 15 vCPU-minutes."]}}